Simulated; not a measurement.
{"formula": "NaLi4Ag3F12", "space_group": "Im-3", "property": "band gap", "method": {"name": "HSE06, without phonons or spin–orbit coupling", "program": "The DFT code, with its own PAW data", "known_error": "We have no test on such magnets, and in our tests on 44 magnetic insulators of 3d metals HSE06 missed the measured gap by 0.7 eV on average."}, "notes": ["The remaining notes are on the crystal's structure and ground state.", "Without a U, r²SCAN can turn an insulating oxide or halide with moments into a metal.", "r²SCAN can give a metal moments that are too large, or that the real one lacks, and can choose the wrong order."], "caution": "The crystal's structure or ground state is in some doubt; see the notes after the results.", "structure": {"cell": {"a": 7.561}, "sites": [["Na", "2a", 0, 0, 0], ["Li", "8c", 0.25, 0.25, 0.25], ["Ag", "6b", 0, 0.5, 0.5], ["F", "24g", 0, 0.1841, 0.3026]], "relaxed_in": "r²SCAN", "starting_structure": "a calculated one from the Alexandria database"}, "values": {"band_gap_eV": 0.13, "gap_type": null, "least_direct_gap_eV": null, "sizes_of_the_largest_moments_within_atomic_spheres_μB": {"Ag": 0.48}}, "ground_state": {"method": "r²SCAN", "program": "dft", "energy_above_hull_meV_per_atom": 11, "band_gap_eV": 0.0, "magnetic_order": "ferromagnetic", "kind_of_order_is_decided_in_this_method": false}, "notes_on_the_results": {"notes": ["By itself the majority spin has a gap of 0.13 eV, and the minority spin one of 3.29.", "The band edges were sought over the whole zone, but the least direct gap wasn't.", "HSE06's state is the lowest that the DFT code found in a search among other orbitals, spin states and valences, in the ground state's cell and magnetic order.", "It lies 2.2 meV per atom below the state that HSE06 reaches without a search, which has no gap.", "Its electrons have less symmetry than the structure, which wasn't relaxed in that state.", "A distortion would probably widen the gap.", "The search can miss a lower state, and doesn't try orders of the charges or orbitals that need a larger cell.", "The gap is from a k-mesh of 64 points, and changes by under 1% on one of 216.", "The remaining notes are on the crystal's structure and ground state.", "The magnetic order is undecided, since the lowest states are too close to rank with confidence.", "The ground state's Fermi level lies less than 0.1 eV above a gap of about 1.0 eV, with 2 electrons between them for every 20 atoms, and less than 0.1 eV below a gap of about 0.9 eV, with 1 hole between them for every 20 atoms."]}, "run_times": {"this_property": ["HSE06 single point (20 atoms, 4×4×4 k-mesh, spin-polarised): 88 s on 16 vCPUs (Intel Xeon).", "HSE06 search for a lower state of the electrons (20 atoms, 4×4×4 k-mesh, spin-polarised): 33 min on 16 vCPUs (Intel Xeon).", "HSE06 single point with a search for the band edges (20 atoms, 4×4×4 k-mesh, spin-polarised): 2.3 min on 16 vCPUs (Intel Xeon).", "HSE06 single point with a search for the band edges, on a denser k-mesh (20 atoms, 6×6×6 k-mesh, spin-polarised): 6.5 min on 16 vCPUs (Intel Xeon).", "Together these used 12 vCPU-hours."]}}